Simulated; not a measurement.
{"formula": "Na6HfO5", "space_group": "I4mm", "property": "spin–orbit splittings at the band edges", "method": {"name": "r²SCAN with spin–orbit coupling", "program": "dft", "known_error": "In our tests on 11 semiconductors with no atom heavier than tellurium, r²SCAN's split-off energies were typically 5% under the measured ones (in Carrier and Wei, arXiv:cond-mat/0403409), while its gaps are usually too narrow, and its spin splittings have had only one test against measurement (Sakano et al., arXiv:1205.3005)."}, "notes": ["The bands, and so the gap, were made self-consistent with spin–orbit coupling, with no atom moved.", "The remaining notes are on the crystal's structure and ground state.", "The gap in r²SCAN is typically 20 to 30% too narrow, by our tests."], "values": {"r²SCAN_gap_without_the_coupling_eV": 3.13, "r²SCAN_gap_with_the_coupling_eV": 3.13, "valence_top_at": "Γ", "conduction_bottom_at": "Γ", "valence_spin_splitting_meV": 0, "valence_spin_splitting_coefficient_α_eV_Å": "under 0.05", "conduction_spin_splitting_meV": 0, "conduction_spin_splitting_coefficient_α_eV_Å": "under 0.05"}, "structure": {"cell": {"a": 7.625, "c": 5.421}, "sites": [["Na", "4b", 0, 0.5, 0], ["Na", "8c", 0.1989, 0.1989, 0.1044], ["Hf", "2a", 0, 0, 0.6576], ["O", "2a", 0, 0, 0.2946], ["O", "8d", 0.2633, 0, 0.7598]], "relaxed_in": "r²SCAN", "starting_structure": "a calculated one, made by putting other elements into a structure from the Materials Project or the Crystallography Open Database and relaxing it with the learned potential PET-OMat"}, "ground_state": {"method": "r²SCAN", "program": "dft", "energy_above_hull_meV_per_atom": 15, "magnetic_order": "none"}, "notes_on_the_results": {"notes": ["Without the coupling, neither edge is a threefold level that lies clear of the other bands, so no split-off energy is given.", "Spins at the valence edge: the band's two branches lie within 1 meV of each other. Near Γ they have no splitting that is linear in k, or one with a coefficient under 0.05 eV Å.", "Spins at the conduction edge: the band's two branches lie within 1 meV of each other. Near Γ they have no splitting that is linear in k, or one with a coefficient under 0.05 eV Å. The fit gives about 0.006, which is too small to be resolved here."]}, "run_times": {"this_property": ["r²SCAN+SOC single point with band energies (12 atoms, 81 k-points, with a search for the band edges over many further k-points): 11 s on 16 vCPUs (AMD EPYC)."]}}